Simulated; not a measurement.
{"material": "Zn₀.₅₆₂₅Cd₀.₄₃₇₅Se₀.₃₇₅Te₀.₆₂₅/InAs on InAs(110)", "family": "junctions between semiconductors of different families", "design": {"substrate": "InAs", "face": "110", "first": "Zn0.5625Cd0.4375Se0.375Te0.625", "second": "InAs"}, "junction": "Zn₀.₅₆₂₅Cd₀.₄₃₇₅Se₀.₃₇₅Te₀.₆₂₅/InAs on InAs(110)", "substrate": "InAs", "face": "110", "method": "VASP. Each layer is strained to the substrate's lattice and relaxed in r²SCAN+rVV10. Its band edges are HSE06's, plus the shift that spin–orbit coupling gives the valence edge in r²SCAN. A superlattice of the two, relaxed in r²SCAN, lines them up. An alloy's conduction edge is the centre of its lowest unfolded valley. Its valence edge comes from the centre of its cell's three top levels, split again by the standard three-band formula, with its parents' calculated splitting under this strain and the cell's own strength of spin–orbit coupling.", "check_against_measurements": {"summary": "Against 14 measured junctions between families, the barrier for holes missed by 0.38 eV on average and by up to 0.75. Ten have germanium or its tin alloy as one side, six of them from one laboratory, and all ten steps came out too large in size. Only two join a III–V to a II–VI, and both came out about 0.2 eV too small. The other two, with silicon and copper chloride, came out 0.6 eV too small, and silicon-rich layers were left out of these rules after that was seen. Ten were measured on (001), where the offset depends on the interface's make-up, and all were calculated on (110). Barriers for electrons missed by 0.34 on average, their changes were no better than predicting none, and the gaps weren't scored.", "properties": {"barrier for holes": {"bar": "missed, with values 0.38 eV off on average against a bar of 0.34, though its error in a change is 0.17 where predicting no change has 0.49", "least_change_taken_as_resolved": "0.65 eV"}}, "failed": {"barrier for electrons": "an error in a change of 0.34 eV, against a bar of 0.17 and 0.33 for predicting no change"}}, "limits": "The atoms are at rest and the interfaces abrupt. Each layer is taken as coherent and uniform, whether or not it could be grown so. This method's gaps are mostly too small, by up to about 0.3 eV in cubic III–V compounds, 0.5 in cubic II–VI ones and 0.9 in ZnO, so it can close a narrow gap that is really open. Real interfaces between families mix and dope each other, which is left out. Against the centre of the top levels in cells of 256 atoms, in r²SCAN without spin–orbit coupling, an alloy's valence edge was mostly within 0.04 eV, but up to 0.12 too low in alloys of very unlike anions, whose highest, partly localised level lay up to 0.18 above it. The small cell also mixes the valleys, so the conduction edge can lie 0.3 eV above the cell's lowest level, and is then uncertain by about 0.1.", "definition": "A barrier is the step in energy that a carrier meets in passing from the first layer into the second, as the mean of the superlattice's two interfaces. For electrons it is the second layer's conduction edge less the first's, and for holes the first layer's valence edge less the second's.", "barriers_eV": {"HSE06": {"electrons": -0.854, "holes": -0.397}, "HSE06 with spin–orbit coupling": {"electrons": -0.854, "holes": -0.282}}, "alignment_as_calculated": "of type I, with both carriers in the second layer, though its smaller barrier is near enough to zero for the method's error to change the type", "first_layer": {"material": "Zn0.5625Cd0.4375Se0.375Te0.625", "cell": "one special quasirandom structure of 32 atoms", "unstrained_a_by_Vegards_law_A": 6.119, "mean_strain_in_plane_percent": -0.54, "strain_along_growth_axis_percent": 0.46, "mean_tensile_stress_in_plane_GPa": -0.4, "mean_bond_lengths_A": {"Cd–Se": 2.653, "Cd–Te": 2.792, "Zn–Se": 2.49, "Zn–Te": 2.633}, "band_gap_eV": {"HSE06": 1.658, "HSE06 with spin–orbit coupling": 1.436}, "HSE06_valleys_above_conduction_edge_eV": {"Γ": [0.0], "L": [1.13, 1.14, 1.08, 1.06], "X": [1.62, 1.62, 1.44], "Δ": [1.68, 1.68, 1.49]}, "splitting_of_top_two_valence_bands_from_its_parents_under_this_strain_eV": 0.036, "small_cells_own_highest_level_above_the_valence_edge_eV": 0.049, "structure_before_relaxing": {"cell_A": [[8.607, 0.0, 0.0], [0.0, 12.172, 0.0], [0.0, 0.0, 8.682]], "symbols": ["Zn", "Se", "Zn", "Te", "Zn", "Te", "Zn", "Te", "Zn", "Se", "Cd", "Se", "Cd", "Se", "Zn", "Te", "Zn", "Te", "Cd", "Te", "Cd", "Te", "Zn", "Te", "Cd", "Se", "Cd", "Se", "Cd", "Te", "Zn", "Te"], "positions_A": [[0.0, 0.0, 1.085], [0.0, 1.522, 3.256], [2.152, 3.043, 3.256], [2.152, 4.564, 1.085], [0.0, 0.0, 5.426], [0.0, 1.522, 7.596], [2.152, 3.043, 7.596], [2.152, 4.564, 5.426], [0.0, 6.086, 1.085], [0.0, 7.608, 3.256], [2.152, 9.129, 3.256], [2.152, 10.65, 1.085], [0.0, 6.086, 5.426], [0.0, 7.608, 7.596], [2.152, 9.129, 7.596], [2.152, 10.65, 5.426], [4.303, 0.0, 1.085], [4.303, 1.522, 3.256], [6.455, 3.043, 3.256], [6.455, 4.564, 1.085], [4.303, 0.0, 5.426], [4.303, 1.522, 7.596], [6.455, 3.043, 7.596], [6.455, 4.564, 5.426], [4.303, 6.086, 1.085], [4.303, 7.608, 3.256], [6.455, 9.129, 3.256], [6.455, 10.65, 1.085], [4.303, 6.086, 5.426], [4.303, 7.608, 7.596], [6.455, 9.129, 7.596], [6.455, 10.65, 5.426]]}, "structure_after_relaxing": {"cell_A": [[8.607, 0.0, 0.0], [0.0, 12.172, 0.0], [0.0, 0.0, 8.694]], "symbols": ["Zn", "Se", "Zn", "Te", "Zn", "Te", "Zn", "Te", "Zn", "Se", "Cd", "Se", "Cd", "Se", "Zn", "Te", "Zn", "Te", "Cd", "Te", "Cd", "Te", "Zn", "Te", "Cd", "Se", "Cd", "Se", "Cd", "Te", "Zn", "Te"], "positions_A": [[0.022, -0.077, 1.114], [0.102, 1.295, 3.21], [2.005, 2.877, 3.21], [1.999, 4.499, 1.111], [0.026, 0.067, 5.358], [0.001, 1.449, 7.62], [2.102, 3.023, 7.638], [2.101, 4.397, 5.394], [0.024, 6.231, 1.051], [0.004, 7.536, 3.126], [2.109, 9.133, 3.106], [2.124, 10.737, 0.993], [0.025, 6.304, 5.516], [0.011, 7.759, 7.793], [2.015, 9.216, 7.76], [2.014, 10.566, 5.51], [4.289, -0.154, 1.017], [4.207, 1.421, 3.119], [6.595, 2.897, 3.222], [6.588, 4.606, 1.019], [4.298, -0.036, 5.484], [4.305, 1.581, 7.739], [6.505, 3.016, 7.654], [6.486, 4.505, 5.51], [4.264, 6.106, 1.135], [4.302, 7.675, 3.242], [6.5, 9.131, 3.105], [6.489, 10.763, 1.007], [4.262, 6.182, 5.415], [4.301, 7.873, 7.663], [6.6, 9.232, 7.759], [6.606, 10.595, 5.496]]}}, "second_layer": {"material": "InAs", "cell": "four atoms", "unstrained_a_by_Vegards_law_A": 6.086, "mean_strain_in_plane_percent": 0.0, "strain_along_growth_axis_percent": -0.0, "mean_tensile_stress_in_plane_GPa": -0.0, "mean_bond_lengths_A": {"In–As": 2.635}, "band_gap_eV": {"HSE06": 0.407, "HSE06 with spin–orbit coupling": 0.3}, "HSE06_valleys_above_conduction_edge_eV": {"Γ": [-0.0], "L": [1.19, 1.19, 1.19, 1.19], "X": [1.74, 1.74, 1.74], "Δ": [1.8, 1.8, 1.8]}, "r2SCAN_splitting_of_top_two_valence_bands_eV": 0.0, "structure_before_relaxing": {"cell_A": [[4.303, 0.0, 0.0], [0.0, 6.086, 0.0], [0.0, 0.0, 4.303]], "symbols": ["In", "As", "In", "As"], "positions_A": [[0.0, 0.0, 1.076], [0.0, 1.522, 3.228], [2.152, 3.043, 3.228], [2.152, 4.564, 1.076]]}, "structure_after_relaxing": {"cell_A": [[4.303, 0.0, 0.0], [0.0, 6.086, 0.0], [0.0, 0.0, 4.303]], "symbols": ["In", "As", "In", "As"], "positions_A": [[0.0, 0.0, 1.076], [0.0, 1.522, 3.228], [2.152, 3.043, 3.228], [2.152, 4.564, 1.076]]}}, "superlattice_before_relaxing": {"cell_A": [[8.607, 0.0, 0.0], [0.0, 12.172, 0.0], [0.0, 0.0, 34.601]], "symbols": ["Zn", "Se", "Zn", "Te", "Zn", "Te", "Zn", "Te", "Zn", "Se", "Cd", "Se", "Cd", "Se", "Zn", "Te", "Zn", "Te", "Cd", "Te", "Cd", "Te", "Zn", "Te", "Cd", "Se", "Cd", "Se", "Cd", "Te", "Zn", "Te", "Zn", "Se", "Zn", "Te", "Zn", "Te", "Zn", "Te", "Zn", "Se", "Cd", "Se", "Cd", "Se", "Zn", "Te", "Zn", "Te", "Cd", "Te", "Cd", "Te", "Zn", "Te", "Cd", "Se", "Cd", "Se", "Cd", "Te", "Zn", "Te", "In", "As", "In", "As", "In", "As", "In", "As", "In", "As", "In", "As", "In", "As", "In", "As", "In", "As", "In", "As", "In", "As", "In", "As", "In", "As", "In", "As", "In", "As", "In", "As", "In", "As", "In", "As", "In", "As", "In", "As", "In", "As", "In", "As", "In", "As", "In", "As", "In", "As", "In", "As", "In", "As", "In", "As", "In", "As", "In", "As", "In", "As", "In", "As"], "positions_A": [[0.022, 12.095, 1.114], [0.102, 1.295, 3.21], [2.005, 2.877, 3.21], [1.999, 4.499, 1.111], [0.026, 0.067, 5.358], [0.001, 1.449, 7.62], [2.102, 3.023, 7.638], [2.101, 4.397, 5.394], [0.024, 6.231, 1.051], [0.004, 7.536, 3.126], [2.109, 9.133, 3.106], [2.124, 10.737, 0.993], [0.025, 6.304, 5.516], [0.011, 7.759, 7.793], [2.015, 9.216, 7.76], [2.014, 10.566, 5.51], [4.289, 12.018, 1.017], [4.207, 1.421, 3.119], [6.595, 2.897, 3.222], [6.588, 4.606, 1.019], [4.298, 12.136, 5.484], [4.305, 1.581, 7.739], [6.505, 3.016, 7.654], [6.486, 4.505, 5.51], [4.264, 6.106, 1.135], [4.302, 7.675, 3.242], [6.5, 9.131, 3.105], [6.489, 10.763, 1.007], [4.262, 6.182, 5.415], [4.301, 7.873, 7.663], [6.6, 9.232, 7.759], [6.606, 10.595, 5.496], [0.022, 12.095, 9.808], [0.102, 1.295, 11.904], [2.005, 2.877, 11.904], [1.999, 4.499, 9.804], [0.026, 0.067, 14.052], [0.001, 1.449, 16.314], [2.102, 3.023, 16.332], [2.101, 4.397, 14.088], [0.024, 6.231, 9.744], [0.004, 7.536, 11.82], [2.109, 9.133, 11.8], [2.124, 10.737, 9.686], [0.025, 6.304, 14.209], [0.011, 7.759, 16.487], [2.015, 9.216, 16.454], [2.014, 10.566, 14.204], [4.289, 12.018, 9.711], [4.207, 1.421, 11.812], [6.595, 2.897, 11.916], [6.588, 4.606, 9.713], [4.298, 12.136, 14.178], [4.305, 1.581, 16.432], [6.505, 3.016, 16.348], [6.486, 4.505, 14.203], [4.264, 6.106, 9.828], [4.302, 7.675, 11.935], [6.5, 9.131, 11.799], [6.489, 10.763, 9.7], [4.262, 6.182, 14.108], [4.301, 7.873, 16.357], [6.6, 9.232, 16.453], [6.606, 10.595, 14.19], [8.607, 0.0, 18.463], [8.607, 1.522, 20.615], [2.152, 3.043, 20.615], [2.152, 4.564, 18.463], [8.607, 0.0, 22.766], [8.607, 1.522, 24.918], [2.152, 3.043, 24.918], [2.152, 4.564, 22.766], [8.607, 0.0, 27.07], [8.607, 1.522, 29.222], [2.152, 3.043, 29.222], [2.152, 4.564, 27.07], [8.607, 0.0, 31.373], [8.607, 1.522, 33.525], [2.152, 3.043, 33.525], [2.152, 4.564, 31.373], [8.607, 6.086, 18.463], [8.607, 7.608, 20.615], [2.152, 9.129, 20.615], [2.152, 10.65, 18.463], [8.607, 6.086, 22.766], [8.607, 7.608, 24.918], [2.152, 9.129, 24.918], [2.152, 10.65, 22.766], [8.607, 6.086, 27.07], [8.607, 7.608, 29.222], [2.152, 9.129, 29.222], [2.152, 10.65, 27.07], [8.607, 6.086, 31.373], [8.607, 7.608, 33.525], [2.152, 9.129, 33.525], [2.152, 10.65, 31.373], [4.303, 0.0, 18.463], [4.303, 1.522, 20.615], [6.455, 3.043, 20.615], [6.455, 4.564, 18.463], [4.303, 0.0, 22.766], [4.303, 1.522, 24.918], [6.455, 3.043, 24.918], [6.455, 4.564, 22.766], [4.303, 0.0, 27.07], [4.303, 1.522, 29.222], [6.455, 3.043, 29.222], [6.455, 4.564, 27.07], [4.303, 0.0, 31.373], [4.303, 1.522, 33.525], [6.455, 3.043, 33.525], [6.455, 4.564, 31.373], [4.303, 6.086, 18.463], [4.303, 7.608, 20.615], [6.455, 9.129, 20.615], [6.455, 10.65, 18.463], [4.303, 6.086, 22.766], [4.303, 7.608, 24.918], [6.455, 9.129, 24.918], [6.455, 10.65, 22.766], [4.303, 6.086, 27.07], [4.303, 7.608, 29.222], [6.455, 9.129, 29.222], [6.455, 10.65, 27.07], [4.303, 6.086, 31.373], [4.303, 7.608, 33.525], [6.455, 9.129, 33.525], [6.455, 10.65, 31.373]]}, "superlattice_after_relaxing": {"cell_A": [[8.607, 0.0, 0.0], [0.0, 12.172, 0.0], [0.0, 0.0, 34.601]], "symbols": ["Zn", "Se", "Zn", "Te", "Zn", "Te", "Zn", "Te", "Zn", "Se", "Cd", "Se", "Cd", "Se", "Zn", "Te", "Zn", "Te", "Cd", "Te", "Cd", "Te", "Zn", "Te", "Cd", "Se", "Cd", "Se", "Cd", "Te", "Zn", "Te", "Zn", "Se", "Zn", "Te", "Zn", "Te", "Zn", "Te", "Zn", "Se", "Cd", "Se", "Cd", "Se", "Zn", "Te", "Zn", "Te", "Cd", "Te", "Cd", "Te", "Zn", "Te", "Cd", "Se", "Cd", "Se", "Cd", "Te", "Zn", "Te", "In", "As", "In", "As", "In", "As", "In", "As", "In", "As", "In", "As", "In", "As", "In", "As", "In", "As", "In", "As", "In", "As", "In", "As", "In", "As", "In", "As", "In", "As", "In", "As", "In", "As", "In", "As", "In", "As", "In", "As", "In", "As", "In", "As", "In", "As", "In", "As", "In", "As", "In", "As", "In", "As", "In", "As", "In", "As", "In", "As", "In", "As", "In", "As"], "positions_A": [[0.022, 12.166, 1.024], [0.101, 1.278, 3.201], [2.003, 2.852, 3.254], [2.017, 4.502, 1.192], [0.029, 0.053, 5.345], [0.003, 1.452, 7.6], [2.107, 3.023, 7.639], [2.106, 4.404, 5.405], [0.024, 6.228, 1.036], [0.003, 7.54, 3.116], [2.11, 9.143, 3.082], [2.137, 10.766, 0.97], [0.027, 6.307, 5.501], [0.019, 7.759, 7.775], [2.031, 9.21, 7.751], [2.019, 10.558, 5.498], [4.284, 12.102, 0.896], [4.2, 1.405, 3.08], [6.584, 2.866, 3.246], [6.561, 4.604, 1.06], [4.302, 12.127, 5.456], [4.307, 1.577, 7.718], [6.505, 3.019, 7.645], [6.487, 4.51, 5.504], [4.254, 6.174, 1.053], [4.302, 7.682, 3.209], [6.498, 9.14, 3.088], [6.47, 10.8, 1.001], [4.265, 6.191, 5.387], [4.311, 7.864, 7.649], [6.607, 9.23, 7.753], [6.609, 10.588, 5.489], [0.025, 12.092, 9.777], [0.1, 1.272, 11.889], [1.996, 2.859, 11.889], [2.002, 4.497, 9.802], [0.028, 0.052, 14.045], [-0.002, 1.569, 16.237], [2.107, 3.158, 16.4], [2.097, 4.385, 14.056], [0.025, 6.228, 9.722], [0.008, 7.565, 11.775], [2.117, 9.158, 11.806], [2.128, 10.738, 9.673], [0.029, 6.283, 14.119], [0.004, 7.719, 16.389], [2.027, 9.177, 16.497], [2.019, 10.55, 14.24], [4.291, 12.025, 9.703], [4.204, 1.407, 11.816], [6.592, 2.882, 11.926], [6.594, 4.595, 9.718], [4.295, 12.131, 14.196], [4.304, 1.678, 16.396], [6.498, 3.155, 16.457], [6.488, 4.502, 14.205], [4.27, 6.098, 9.816], [4.304, 7.688, 11.911], [6.497, 9.15, 11.797], [6.49, 10.765, 9.686], [4.256, 6.147, 14.044], [4.296, 7.768, 16.337], [6.578, 9.182, 16.461], [6.599, 10.585, 14.21], [8.603, -0.079, 18.581], [8.606, 1.546, 20.637], [2.15, 3.07, 20.566], [2.13, 4.553, 18.379], [8.608, 0.008, 22.784], [8.607, 1.521, 24.94], [2.149, 3.045, 24.918], [2.154, 4.557, 22.756], [8.607, 0.01, 27.101], [8.606, 1.551, 29.244], [2.152, 3.073, 29.233], [2.151, 4.574, 27.068], [8.603, 0.018, 31.391], [8.606, 1.4, 33.625], [2.139, 2.903, 33.442], [2.154, 4.577, 31.411], [8.608, 6.072, 18.536], [8.608, 7.624, 20.649], [2.155, 9.136, 20.627], [2.135, 10.598, 18.446], [8.609, 6.08, 22.788], [8.608, 7.614, 24.934], [2.149, 9.14, 24.924], [2.155, 10.662, 22.775], [8.608, 6.096, 27.093], [8.608, 7.587, 29.268], [2.149, 9.113, 29.215], [2.149, 10.654, 27.08], [8.605, 6.107, 31.467], [8.616, 7.616, 33.646], [2.129, 9.141, 33.428], [2.146, 10.685, 31.322], [4.305, -0.109, 18.594], [4.303, 1.536, 20.643], [6.456, 3.069, 20.594], [6.477, 4.555, 18.422], [4.303, 0.018, 22.796], [4.304, 1.528, 24.946], [6.458, 3.044, 24.92], [6.453, 4.563, 22.77], [4.303, 0.003, 27.093], [4.305, 1.548, 29.226], [6.455, 3.074, 29.213], [6.457, 4.579, 27.059], [4.307, 0.017, 31.367], [4.303, 1.422, 33.578], [6.466, 2.9, 33.407], [6.453, 4.575, 31.382], [4.303, 6.008, 18.565], [4.302, 7.606, 20.652], [6.451, 9.133, 20.619], [6.469, 10.587, 18.429], [4.302, 6.086, 22.799], [4.303, 7.622, 24.936], [6.458, 9.14, 24.924], [6.452, 10.661, 22.77], [4.302, 6.092, 27.078], [4.303, 7.594, 29.238], [6.458, 9.113, 29.223], [6.458, 10.653, 27.084], [4.306, 6.12, 31.429], [4.298, 7.688, 33.546], [6.479, 9.139, 33.472], [6.46, 10.67, 31.345]]}, "run_times": ["r²SCAN+rVV10 relaxation of a strained layer in VASP, 2 runs (4 to 32 atoms): 54 to 1,961 s each on 16 vCPUs (AMD EPYC).", "r²SCAN and HSE06 levels of a strained layer in VASP, 2 runs (4 to 32 atoms): 94 to 1,824 s each on 16 vCPUs (AMD EPYC).", "r²SCAN levels of a strained layer, without and with spin–orbit coupling, in VASP, 2 runs (4 to 32 atoms): 46 to 1,452 s each on 16 vCPUs (AMD EPYC, Intel Xeon).", "r²SCAN relaxation of the superlattice in VASP, 2 runs (128 atoms): 1,788 to 5,035 s each on 60 vCPUs (AMD EPYC)."]}